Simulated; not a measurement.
{"formula": "Hf2CSb", "space_group": "R-3m", "property": "relaxed structure and formation energy", "method": {"name": "r²SCAN", "program": "dft", "known_error": "On compounds other than oxides and halides in our tests, it missed measured formation enthalpies by 0.06 eV per atom and volumes by 1.6% on average. Its competing phases and elements may have used any of our builds. Put on one zero, their energies agreed within 0.13 meV per atom in nine of ten, but about one magnetic run in fifty ended in another state."}, "notes": ["A learned potential took the relaxation's first steps, and DFT finished it. No distortion of lower symmetry was looked for, except any that an order of spins or orbitals brings, so the crystal may be unstable against one.", "The values with spin–orbit coupling rest on a further run, with no atom moved. All the others leave it out.", "The hull is built from a list of measured and predicted phases of these elements, in the same method. Most of those were relaxed by a learned potential and then loosely by DFT, which in a few left the potential's cell as it was.", "In our tests the cohesive energies of 22 transition metals missed by 0.4 eV per atom on average, and a compound carries its elements' errors in proportion.", "The states at the Fermi level are averaged over about 0.1 eV."], "structure": {"cell": {"a": 3.436, "c": 20.648}, "sites": [["Hf", "6c", 0, 0, 0.2768], ["C", "3a", 0, 0, 0], ["Sb", "3b", 0, 0, 0.5]], "relaxed_in": "r²SCAN", "before_relaxation": {"source": "a calculated one from the Alexandria database", "space_group": "R-3m", "cell": {"a": 3.419, "c": 21.089}, "sites": [["Hf", "6c", 0, 0, 0.2779], ["C", "3a", 0, 0, 0], ["Sb", "3b", 0, 0, 0.5]]}}, "values": {"formation_energy_eV_per_atom": -0.756, "energy_above_hull_meV_per_atom": 99, "cohesive_energy_eV_per_atom": 6.48, "band_gap_eV": 0.0, "states_at_fermi_level_per_eV_per_atom": 0.45, "unenhanced_sommerfeld_coefficient_mJ_per_K2_per_mol_of_atoms": 1.07, "density_g_per_cm3": 11.58, "volume_Å3_per_atom": 17.6, "magnetic_order": "none", "formation_energy_with_spin_orbit_eV_per_atom": -0.756, "band_gap_with_spin_orbit_eV": 0.0, "states_at_fermi_level_with_spin_orbit_per_eV_per_atom": 0.46, "dimensions_of_bonding": 3, "is_polar": false, "nearest_neighbours_Å": {"Hf–C": 2.3, "Hf–Sb": 3.02}, "neighbours": {"Hf": "3 C at 2.30 Å, 3 Sb at 3.02 Å and 9 Hf (3 at 3.06 and 6 at 3.44 Å)", "C": "6 Hf at 2.30 Å [CHf₆ octahedron, angles 83 to 97°]", "Sb": "6 Hf at 3.02 Å and 6 Sb at 3.44 Å [cuboctahedron]"}, "lowest_mixture_of_other_formulas": [{"formula": "HfC", "space_group": "Fm-3m", "share_of_atoms": 0.5, "formation_energy_eV_per_atom": -1.086, "structure_is_from": "the Materials Project"}, {"formula": "HfSb", "space_group": "Cmcm", "share_of_atoms": 0.5, "formation_energy_eV_per_atom": -0.624, "structure_is_from": "the Materials Project"}], "energy_above_that_mixture_meV_per_atom": 99}, "notes_on_the_results": {"notes": ["Through its 3 C, Hf shares edges with 3 Hf, and corners with 9 Hf (Hf–C–Hf 97 to 180°). That count leaves out Sb.", "The formation energy is relative to hcp Hf, graphite and rhombohedral Sb.", "Another structure of this formula, one from Alexandria in space group P6_3/mmc, lies 74 meV per atom below the crystal. That structure has a formation energy of −0.830 eV per atom and 17.3 Å³ per atom, and is listed with 8 atoms in its primitive cell. On its own mesh of k-points, that structure's gap is zero in r²SCAN.", "No lower state came from starting with parallel or opposed spins."]}, "run_times": {"relaxation_and_ground_state": ["The learned potential PET-MAD, first guess at the structure, which DFT may not use (4 atoms): 16 s on 4 vCPUs (Intel Xeon).", "r²SCAN single point, 9 runs: from 6 s (4 atoms, 512 k-points, light settings) to 45 s (8 atoms, 256 k-points, spin-polarised, light settings) on 4 vCPUs (Intel Xeon), summing to 2.6 min.", "r²SCAN relaxation (4 atoms, 578 k-points, 6 steps): 17 s on 4 vCPUs (Intel Xeon).", "r²SCAN relaxation (4 atoms, 3,200 k-points, 5 steps): 16 s on 16 vCPUs (Intel Xeon).", "r²SCAN single point with band energies (4 atoms, 722 k-points, bands at 319 k-points): 26 s on 4 vCPUs (Intel Xeon).", "r²SCAN single point with density of states (4 atoms, 2,646 k-points): 44 s on 4 vCPUs (Intel Xeon).", "r²SCAN+SOC single point with density of states (4 atoms, 2,646 k-points): 32 s on 16 vCPUs (Intel Xeon).", "Together these used 30 vCPU-minutes."]}}